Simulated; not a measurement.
{"formula": "Mo2AsP", "space_group": "Imm2", "property": "orbital make-up of the electronic states", "method": {"name": "r²SCAN, with Löwdin's projections of the states", "program": "our DFT code", "known_error": "In our tests on 61 crystals, our DFT code and VASP agreed within 0.05 eV on a centre and 1 point on a share nine times in ten, but another choice of orbitals often changes a share by 10 to 60% of itself, and typically moves a centre by 0.1 eV, or by 0.3 for an early metal's d and 0.7 for a metal's p."}, "notes": ["Our DFT code projects the states on free atoms' orbitals, made orthogonal by Löwdin's method, and our own script averages over energy, so counts and shares are approximate.", "A shell's centre is the mean energy of the middle 80% of its filled states, over all its element's atoms, and its marks are the means around their 10% and 90% points. Its count includes its share of the bonds, so a formally empty shell has one too.", "Energies are from the Fermi level, and states are counted down to −17 eV. A shell may have gaps between its marks, so its centre is a mean and needn't be a level. Weight in a distant band can pull a mark far out, and the centre too.", "Densities of states are of both spins, and are converged to about 5%, except beside narrow peaks and in dips. Those at the Fermi level are averaged over about 0.1 eV, so beside a steep edge they take in its tail.", "The rest of the states lies in shells that aren't named, such as most elements' outer s, or in no orbital, as between the atoms. Most metals' empty p shells aren't projected on, so their neighbours' counts and shares take in part of that weight."], "structure": {"cell": {"a": 3.27, "b": 3.272, "c": 11.453}, "sites": [["Mo", "2a", 0, 0, 0], ["Mo", "2b", 0, 0.5, 0.2631], ["As", "2a", 0, 0, 0.5891], ["P", "2b", 0, 0.5, 0.8398]], "relaxed_in": "r²SCAN", "starting_structure": "a calculated one from the Alexandria database"}, "values": {"filled_shells": {"Mo 4d": {"electrons_per_atom": 5.5, "centre_eV": -3.24, "lower_mark_eV": -7.7, "upper_mark_eV": -0.7}, "As 4s": {"electrons_per_atom": 1.5, "centre_eV": -12.44, "lower_mark_eV": -13.6, "upper_mark_eV": -9.6}, "As 4p": {"electrons_per_atom": 3.4, "centre_eV": -4.73, "lower_mark_eV": -6.9, "upper_mark_eV": -2.4}, "P 3p": {"electrons_per_atom": 3.4, "centre_eV": -4.92, "lower_mark_eV": -6.9, "upper_mark_eV": -2.7}}, "states_at_the_fermi_level_per_eV_per_atom": 0.64, "mean_states_per_eV_per_atom_in_ranges_from_the_fermi_level": {"−1.5 to 0 eV": 0.4, "−0.3 to 0 eV": 0.58, "0 to 0.3 eV": 0.67, "0 to 1.5 eV": 0.65}, "shares_at_the_fermi_level_percent": {"Mo 4d": 89, "As 4p": 4, "P 3p": 3, "As 4s": 1, "the rest": 3}, "states_at_the_fermi_level_per_eV_per_atom_of_its_element": {"Mo 4d": 1.14, "As 4s": 0.013, "As 4p": 0.1, "P 3p": 0.085}}, "ground_state": {"method": "r²SCAN", "program": "our DFT code", "energy_above_hull_meV_per_atom": 68, "magnetic_order": "none"}, "notes_on_the_results": {"notes": ["Within 1.5 eV of the Fermi level the density of states, per eV and atom and averaged over about 0.1 eV, is highest (1.04) at +1.35 eV. Within 1.5 eV of the Fermi level it is lowest (0.24) at −1.20 eV."]}, "run_times": {"this_property": ["Our DFT code, r²SCAN single point with density of states (4 atoms, 11×11×11 k-mesh, 21×21×21 k-mesh for the density of states): 20 s on 16 vCPUs (AMD EPYC)."]}}